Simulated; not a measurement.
{"formula": "Mg(H2SO4)2(HSO4)2", "space_group": "P2_1/c", "property": "lattice thermal conductivity", "of": {"temperature_K": 600}, "method": {"name": "the phonons' Boltzmann equation with three-phonon, four-phonon and isotope scattering, and wave-like tunnelling between branches, on forces from r²SCAN+rVV10", "program": "The DFT code, phono3py 4.13 and FourPhonon 1.3, with our own scripts for the force constants", "known_error": "In our tests near 300 K, some in PBEsol, crystals that were too anharmonic for this method or had imaginary modes came out at 0.3 to 4 times the measured value."}, "notes": ["An element's sites are numbered in the order in which the structure lists them.", "Wavevectors q are in the reciprocal axes of the conventional cell.", "The remaining notes are on the crystal's structure and ground state.", "The gap in r²SCAN+rVV10 is typically 20 to 30% too narrow, by our tests."], "caution": "Some of these results are doubtful; see the notes after them.", "structure": {"cell": {"a": 5.053, "b": 15.201, "c": 7.694, "beta": 104.6}, "sites": [["Mg", "2a", 0, 0, 0], ["H", "4e", 0.1728, 0.2316, 0.7984], ["H", "4e", 0.2797, 0.5246, 0.0901], ["H", "4e", 0.4403, 0.7384, 0.8597], ["S", "4e", 0.1345, 0.6664, 0.2486], ["S", "4e", 0.4195, 0.085, 0.7594], ["O", "4e", 0.0218, 0.1075, 0.1696], ["O", "4e", 0.0531, 0.2354, 0.3649], ["O", "4e", 0.2893, 0.6286, 0.1339], ["O", "4e", 0.2881, 0.0578, 0.8976], ["O", "4e", 0.2741, 0.0411, 0.5787], ["O", "4e", 0.2922, 0.5623, 0.6989], ["O", "4e", 0.3228, 0.7168, 0.4044], ["O", "4e", 0.3744, 0.1794, 0.7185]], "relaxed_in": "r²SCAN+rVV10", "starting_structure": "a calculated one from the Materials Project"}, "values": {"conductivity_W_per_m_K": null}, "ground_state": {"method": "r²SCAN+rVV10", "program": "dft", "energy_above_hull_meV_per_atom": 0, "magnetic_order": "none"}, "notes_on_the_results": {"notes": ["The conductivity isn't settled, since the calculation gives its phonons a mean width of 23.7% of their frequencies, counting none as over 100%, which is too wide for the method, whose limit is 8%. That width may be the method's error, since the crystal has stiff bonds, with phonons up to 3148 cm⁻¹, and where such bonds swing, as in a molecular ion, this method can overstate four-phonon scattering. Without four-phonon scattering, whose calculated rates are unsure once they are so high, the mean width would be 5.3%. The fitted force constants give no imaginary phonon.", "Much of the heat would pass by tunnelling between modes, which this method overestimates in a crystal of weakly bound layers, chains or molecules. The solution itself came to 1.40 W/(m K), as a mean over directions. That and the figures below may be far off, and count as no values. In our tests, crystals that were too anharmonic mostly came out at 0.4 to 0.9 times their measured conductivities, but CuI at 4 times. The force constants were fitted to the forces in 70 randomly displaced supercells, with Born charges found by perturbation theory with r²SCAN.", "By direction, the solution came to 1.40 W/(m K) along a, 1.75 along b and 1.18 along c, and its principal values are 0.97, 1.49 and 1.75. The lowest lies 25° from the normal to a and b. The lowest isn't settled, since much of it is tunnelling between modes, which this method overestimates across weakly bound layers or chains. The middle principal value, 1.49, may be too high, since 89% of it is tunnelling between modes, which this method overestimates across weakly bound chains or molecules.", "The heat capacity is 2.94 MJ/(m³ K). In displacements as large as classical thermal motion's, the cubic forces are 20% of the harmonic ones. The strongest bonds set that figure, which says little of a loosely held atom. Over all the modes, most of which carry little heat, the phonons' widths are on average 23.7% of their frequencies, and would be 5.3% without four-phonon scattering. Four-phonon collisions make 49% of the scattering of those that carry the heat.", "Half of the heat is carried by phonons below 45 cm⁻¹, and nine tenths below 549, in a spectrum that reaches 3148 and whose widest gap runs from 1383 to 2671. Half is carried by free paths of over 1.2 nm, in modes that hold 0.70% of the heat capacity. Half is carried by phonons that are faster than 2.0 km/s, and half by those that live longer than 0.63 ps. These medians follow whichever modes still carry the heat, so more scattering can raise them.", "By frequency, in steps of 200 cm⁻¹ from zero, the shares of the heat are 77, 10, 6, 0, 1 and 3%, with 3% above 1200. By branch, counted from the lowest at each wavevector, the first 6 carry 18, 17, 11, 9, 3 and 1%, and the other 156 together 41%.", "These are the 8 modes with the largest shares of the heat on this mesh of 105 wavevectors, each with its number of equivalent wavevectors, its frequency, speed and lifetime, and their joint share: branch 4 at q = (0, 1/3, 0), ×2, 40 cm⁻¹, 4.7 km/s, 1.9 ps, 5.6%; branch 3 at q = (0, 0, 1/5), ×2, 29 cm⁻¹, 3.3 km/s, 2.6 ps, 4.8%; branch 1 at q = (0, 1/3, 0), ×2, 15 cm⁻¹, 2.0 km/s, 7.3 ps, 4.0%; branch 1 at q = (1/7, 0, 0), ×2, 28 cm⁻¹, 2.6 km/s, 3.0 ps, 3.6%; branch 2 at q = (0, 0, 1/5), ×2, 21 cm⁻¹, 2.5 km/s, 3.1 ps, 3.3%; branch 2 at q = (0, 1/3, 1/5), ×4, 32 cm⁻¹, 2.6 km/s, 1.6 ps, 3.0%; branch 2 at q = (1/7, 0, 0), ×2, 31 cm⁻¹, 3.2 km/s, 1.4 ps, 2.8%; branch 1 at q = (1/7, 1/3, 0), ×4, 27 cm⁻¹, 1.9 km/s, 2.6 ps, 2.7%. The modes nearest Γ also stand for the longer waves that the mesh misses, so their shares, and those of the lowest frequencies, depend on the mesh. The four-phonon rates are sampled at random, so the lifetime and share of a mode that is scattered mostly that way can be far off.", "It would be 20% higher without four-phonon scattering, the same with one isotope of each element, and the same by relaxation times, which treat every collision as resisting the flow. Tunnelling between modes gives 89% of it, or 1.2 W/(m K), which is left out of the shares of the heat above. In grains of 100 nm, whose walls scatter every phonon, it is 1.40 W/(m K), or 100% as much. That includes 1.2 W/(m K) of tunnelling, which was calculated again with the walls' scattering added to the modes' widths. Of the heat in those grains, tunnelling aside, half is carried below 45 cm⁻¹ and nine tenths below 553, and the lowest three branches carry 45%. Tunnelling isn't calculated again for the mean values without four-phonon scattering and with one isotope of each element, but is held at 1.2 W/(m K).", "By the fitted force constants, the lowest optical mode at Γ is 35 cm⁻¹, with 62% of its kinetic energy on O and 30% on S (16% on S2 and 15% on S1); and the lowest mode of the waves that double the cell, at q = (0, 1/2, 0), is 22 cm⁻¹, with 62% of its kinetic energy on O and 31% on S (16% on S1 and 15% on S2). Under 40 cm⁻¹ the fit can be off by tens of cm⁻¹, and can hide a weak instability. A mode can be low because its atoms are heavy, so these shares needn't show which atom is held most loosely.", "At 600 K its phonons are strongly damped. Heat then also shifts their frequencies, which is left out, and can change the value by a third or more. The widths and the four-phonon share may be too high, and the conductivity too low, since the crystal has stiff bonds, with phonons up to 3148 cm⁻¹, and where such bonds swing, as in a molecular ion, this method can overstate four-phonon scattering. Hydrogen's zero-point motion is large, and its effect on the force constants is left out. In our test, r²SCAN gave LiH 1.5 times its measured conductivity, and NaH 3 times a pressed pellet's.", "In its harmonic spectrum, by frozen waves, a mode at Γ or on the zone's boundary is too soft, beside the calculation's noise, to be sure of its frequency or that it's real."]}, "run_times": {"this_property": ["Drawing of randomly displaced supercells: 10 s on 4 vCPUs (Intel Xeon).", "r²SCAN+rVV10 single point, 74 runs: from 5 s (162 atoms, 2 k-points) to 58 s (270 atoms, 2 k-points) on 16 vCPUs, summing to 33 min.", "r²SCAN DFPT permittivity and Born charges with their ground state (54 atoms, 20 k-points, further k-points of its own for the field's response): 58 s on 16 vCPUs (Intel Xeon).", "phono3py and FourPhonon, phonon Boltzmann transport with three-phonon scattering and randomly sampled four-phonon processes, after a fit of force constants to given forces (54 atoms, 105 three-phonon q-points): 32 min on 16 vCPUs (Intel Xeon).", "Together these used 18 vCPU-hours."]}}